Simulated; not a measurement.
{"formula": "NiNb2O6", "space_group": "Pbcn", "property": "shifts of the vibrations at Γ with pressure", "method": {"name": "harmonic modes at Γ, from force constants by displacements in r²SCAN+U, in cells with 2% less and more volume, with the shape and atoms relaxed, in the same magnetic order", "program": "The DFT code, with our own scripts for the modes and their slopes", "known_error": "We haven't tested a magnet's slopes against measurement, but in 14 insulators without moments, half of 62 measured slopes, all under 10 cm⁻¹ per GPa, were met within 0.4."}, "notes": ["A Grüneisen parameter is −d ln ν/d ln V, and a slope is that times the frequency over the bulk modulus, both at zero pressure and 0 K.", "In our tests, two codes' Grüneisen parameters differed by up to 0.15 for lines above 170 cm⁻¹, and mostly by up to 0.4 for those from 90 to 150, and none under 90 was compared. For a line near 90 cm⁻¹ that pressure softens fast, they were −5.9 and −4.4.", "Polar modes are taken at their transverse frequencies.", "The remaining notes are on the crystal's structure and ground state.", "In our tests on oxides of divalent Mn or Ni, the gap in r²SCAN with a U was mostly too narrow, by up to 1.8 eV.", "r²SCAN+U can choose the wrong magnetic order, or give one to a crystal that really has none."], "caution": "The crystal's structure or ground state is in some doubt; see the notes after the results.", "values": {"highest_mode_slope_cm-1_per_GPa": 3.3, "highest_mode_gruneisen_parameter": 0.63, "least_gruneisen_parameter_of_modes_from_50_cm-1": -0.54, "modes": [{"frequency_cm-1": 77, "symmetry": "B3g", "allowed_in": "Raman", "gruneisen_parameter": 2.5, "slope_cm-1_per_GPa": 1.2, "kinetic_energy_and_motion": "Nb 78%, O 21%"}, {"frequency_cm-1": 82, "symmetry": "Ag", "allowed_in": "Raman", "gruneisen_parameter": 1.1, "slope_cm-1_per_GPa": 0.5, "kinetic_energy_and_motion": "Nb 77%, O 23%"}, {"frequency_cm-1": 86, "symmetry": "Au", "allowed_in": "neither Raman nor infrared", "gruneisen_parameter": 2.6, "slope_cm-1_per_GPa": 1.3, "kinetic_energy_and_motion": "Nb 44%, Ni 33%, O 23%"}, {"frequency_cm-1": 104, "symmetry": "B3u", "allowed_in": "infrared", "gruneisen_parameter": 0.0, "slope_cm-1_per_GPa": 0.0, "kinetic_energy_and_motion": "Ni 40%, Nb 35%, O 26%"}, {"frequency_cm-1": 129, "symmetry": "B2u", "allowed_in": "infrared", "gruneisen_parameter": 2.1, "slope_cm-1_per_GPa": 1.6, "kinetic_energy_and_motion": "Nb 80%"}, {"frequency_cm-1": 129, "symmetry": "B2g", "allowed_in": "Raman", "gruneisen_parameter": 1.6, "slope_cm-1_per_GPa": 1.2, "kinetic_energy_and_motion": "Nb 73%, O 27%"}, {"frequency_cm-1": 144, "symmetry": "B1g", "allowed_in": "Raman", "gruneisen_parameter": 2.3, "slope_cm-1_per_GPa": 2.0, "kinetic_energy_and_motion": "Nb 65%, O 27%"}, {"frequency_cm-1": 149, "symmetry": "B3g", "allowed_in": "Raman", "gruneisen_parameter": 1.4, "slope_cm-1_per_GPa": 1.3, "kinetic_energy_and_motion": "Nb 77%"}, {"frequency_cm-1": 151, "symmetry": "B2g", "allowed_in": "Raman", "gruneisen_parameter": 0.5, "slope_cm-1_per_GPa": 0.4, "kinetic_energy_and_motion": "Nb 59%, Ni 22%, O 19%"}, {"frequency_cm-1": 151, "symmetry": "B1u", "allowed_in": "infrared", "gruneisen_parameter": 0.1, "slope_cm-1_per_GPa": 0.1, "kinetic_energy_and_motion": "Nb 51%, Ni 30%, O 20%"}, {"frequency_cm-1": 158, "symmetry": "Ag", "allowed_in": "Raman", "gruneisen_parameter": 0.4, "slope_cm-1_per_GPa": 0.4, "kinetic_energy_and_motion": "Nb 47%, Ni 38%"}, {"frequency_cm-1": 164, "symmetry": "B1u", "allowed_in": "infrared", "gruneisen_parameter": 1.7, "slope_cm-1_per_GPa": 1.7, "kinetic_energy_and_motion": "Ni 46%, Nb 35%, O 20%"}, {"frequency_cm-1": 174, "symmetry": "B1g", "allowed_in": "Raman", "gruneisen_parameter": 0.96, "slope_cm-1_per_GPa": 1.0, "kinetic_energy_and_motion": "Ni 56%, Nb 29%"}, {"frequency_cm-1": 183, "symmetry": "B3g", "allowed_in": "Raman", "gruneisen_parameter": 1.48, "slope_cm-1_per_GPa": 1.6, "kinetic_energy_and_motion": "Ni 61%, O 29%"}, {"frequency_cm-1": 193, "symmetry": "B3u", "allowed_in": "infrared", "gruneisen_parameter": 2.82, "slope_cm-1_per_GPa": 3.3, "kinetic_energy_and_motion": "Nb 42%, Ni 36%, O 21%"}, {"frequency_cm-1": 194, "symmetry": "B1g", "allowed_in": "Raman", "gruneisen_parameter": 0.34, "slope_cm-1_per_GPa": 0.4, "kinetic_energy_and_motion": "Nb 45%, O 33%, Ni 22%"}, {"frequency_cm-1": 199, "symmetry": "B2u", "allowed_in": "infrared", "gruneisen_parameter": 0.91, "slope_cm-1_per_GPa": 1.1, "kinetic_energy_and_motion": "O 52%, Ni 25%, Nb 23%"}, {"frequency_cm-1": 201, "symmetry": "B2g", "allowed_in": "Raman", "gruneisen_parameter": 1.64, "slope_cm-1_per_GPa": 2.0, "kinetic_energy_and_motion": "Ni 46%, Nb 39%"}, {"frequency_cm-1": 203, "symmetry": "B1u", "allowed_in": "infrared", "gruneisen_parameter": 0.24, "slope_cm-1_per_GPa": 0.3, "kinetic_energy_and_motion": "O 49%, Ni 30%, Nb 20%"}, {"frequency_cm-1": 203, "symmetry": "Au", "allowed_in": "neither Raman nor infrared", "gruneisen_parameter": 0.87, "slope_cm-1_per_GPa": 1.1, "kinetic_energy_and_motion": "Nb 74%, O 17%"}, {"frequency_cm-1": 207, "symmetry": "B3g", "allowed_in": "Raman", "gruneisen_parameter": 1.18, "slope_cm-1_per_GPa": 1.5, "kinetic_energy_and_motion": "Ni 51%, O 40%"}, {"frequency_cm-1": 211, "symmetry": "B1g", "allowed_in": "Raman", "gruneisen_parameter": 1.12, "slope_cm-1_per_GPa": 1.4, "kinetic_energy_and_motion": "Nb 50%, Ni 38%"}, {"frequency_cm-1": 212, "symmetry": "Ag", "allowed_in": "Raman", "gruneisen_parameter": 1.44, "slope_cm-1_per_GPa": 1.8, "kinetic_energy_and_motion": "O 50%, Nb 27%, Ni 23%"}, {"frequency_cm-1": 217, "symmetry": "B3u", "allowed_in": "infrared", "gruneisen_parameter": 0.42, "slope_cm-1_per_GPa": 0.6, "kinetic_energy_and_motion": "Ni 46%, O 45%"}, {"frequency_cm-1": 217, "symmetry": "Au", "allowed_in": "neither Raman nor infrared", "gruneisen_parameter": 0.75, "slope_cm-1_per_GPa": 1.0, "kinetic_energy_and_motion": "Nb 70%, O 19%"}, {"frequency_cm-1": 222, "symmetry": "B3g", "allowed_in": "Raman", "gruneisen_parameter": 0.62, "slope_cm-1_per_GPa": 0.8, "kinetic_energy_and_motion": "O 51%, Ni 26%, Nb 23%"}, {"frequency_cm-1": 222, "symmetry": "B1u", "allowed_in": "infrared", "gruneisen_parameter": -0.19, "slope_cm-1_per_GPa": -0.3, "kinetic_energy_and_motion": "O 74%, Nb 25%"}, {"frequency_cm-1": 225, "symmetry": "Ag", "allowed_in": "Raman", "gruneisen_parameter": -0.06, "slope_cm-1_per_GPa": -0.1, "kinetic_energy_and_motion": "O 64%, Nb 34%"}, {"frequency_cm-1": 234, "symmetry": "B3u", "allowed_in": "infrared", "gruneisen_parameter": -0.03, "slope_cm-1_per_GPa": 0.0, "kinetic_energy_and_motion": "Nb 63%, O 36%"}, {"frequency_cm-1": 238, "symmetry": "Au", "allowed_in": "neither Raman nor infrared", "gruneisen_parameter": 1.14, "slope_cm-1_per_GPa": 1.6, "kinetic_energy_and_motion": "Nb 59%, Ni 34%"}, {"frequency_cm-1": 239, "symmetry": "B1u", "allowed_in": "infrared", "gruneisen_parameter": 1.79, "slope_cm-1_per_GPa": 2.6, "kinetic_energy_and_motion": "O 49%, Nb 37%"}, {"frequency_cm-1": 241, "symmetry": "B1g", "allowed_in": "Raman", "gruneisen_parameter": -0.54, "slope_cm-1_per_GPa": -0.8, "kinetic_energy_and_motion": "Nb 48%, O 36%, Ni 15%"}, {"frequency_cm-1": 246, "symmetry": "B2u", "allowed_in": "infrared", "gruneisen_parameter": 0.65, "slope_cm-1_per_GPa": 1.0, "kinetic_energy_and_motion": "O 45%, Nb 35%, Ni 20%"}, {"frequency_cm-1": 249, "symmetry": "Ag", "allowed_in": "Raman", "gruneisen_parameter": 2.11, "slope_cm-1_per_GPa": 3.2, "kinetic_energy_and_motion": "O 42%, Nb 29%, Ni 29%"}, {"frequency_cm-1": 251, "symmetry": "B3u", "allowed_in": "infrared", "gruneisen_parameter": -0.45, "slope_cm-1_per_GPa": -0.7, "kinetic_energy_and_motion": "O 66%, Nb 33%"}, {"frequency_cm-1": 254, "symmetry": "B2g", "allowed_in": "Raman", "gruneisen_parameter": 1.45, "slope_cm-1_per_GPa": 2.2, "kinetic_energy_and_motion": "Nb 58%, Ni 22%, O 20%"}, {"frequency_cm-1": 256, "symmetry": "B2u", "allowed_in": "infrared", "gruneisen_parameter": 2.87, "slope_cm-1_per_GPa": 4.4, "kinetic_energy_and_motion": "O 59%, Nb 30%"}, {"frequency_cm-1": 273, "symmetry": "B2g", "allowed_in": "Raman", "gruneisen_parameter": 0.66, "slope_cm-1_per_GPa": 1.1, "kinetic_energy_and_motion": "O 82%, Nb 17%"}, {"frequency_cm-1": 275, "symmetry": "B3u", "allowed_in": "infrared", "gruneisen_parameter": 1.68, "slope_cm-1_per_GPa": 2.8, "kinetic_energy_and_motion": "O 54%, Ni 35%"}, {"frequency_cm-1": 279, "symmetry": "B1g", "allowed_in": "Raman", "gruneisen_parameter": 1.3, "slope_cm-1_per_GPa": 2.2, "kinetic_energy_and_motion": "O 47%, Ni 39%"}, {"frequency_cm-1": 280, "symmetry": "B3g", "allowed_in": "Raman", "gruneisen_parameter": -0.12, "slope_cm-1_per_GPa": -0.2, "kinetic_energy_and_motion": "O 97%"}, {"frequency_cm-1": 283, "symmetry": "Au", "allowed_in": "neither Raman nor infrared", "gruneisen_parameter": -0.08, "slope_cm-1_per_GPa": -0.1, "kinetic_energy_and_motion": "O 85%"}, {"frequency_cm-1": 286, "symmetry": "B2u", "allowed_in": "infrared", "gruneisen_parameter": 0.4, "slope_cm-1_per_GPa": 0.7, "kinetic_energy_and_motion": "O 89%"}, {"frequency_cm-1": 294, "symmetry": "B3g", "allowed_in": "Raman", "gruneisen_parameter": 2.7, "slope_cm-1_per_GPa": 4.8, "kinetic_energy_and_motion": "Ni 44%, O 31%, Nb 25%"}, {"frequency_cm-1": 296, "symmetry": "B1u", "allowed_in": "infrared", "gruneisen_parameter": 0.39, "slope_cm-1_per_GPa": 0.7, "kinetic_energy_and_motion": "O 83%"}, {"frequency_cm-1": 296, "symmetry": "B2g", "allowed_in": "Raman", "gruneisen_parameter": -0.38, "slope_cm-1_per_GPa": -0.7, "kinetic_energy_and_motion": "O 94%"}, {"frequency_cm-1": 302, "symmetry": "Ag", "allowed_in": "Raman", "gruneisen_parameter": 0.91, "slope_cm-1_per_GPa": 1.6, "kinetic_energy_and_motion": "O 74%, Nb 25%"}, {"frequency_cm-1": 308, "symmetry": "Au", "allowed_in": "neither Raman nor infrared", "gruneisen_parameter": 0.65, "slope_cm-1_per_GPa": 1.2, "kinetic_energy_and_motion": "O 95%"}, {"frequency_cm-1": 312, "symmetry": "Ag", "allowed_in": "Raman", "gruneisen_parameter": 0.88, "slope_cm-1_per_GPa": 1.7, "kinetic_energy_and_motion": "O 83%"}, {"frequency_cm-1": 319, "symmetry": "B1g", "allowed_in": "Raman", "gruneisen_parameter": 0.79, "slope_cm-1_per_GPa": 1.5, "kinetic_energy_and_motion": "O 93%"}, {"frequency_cm-1": 329, "symmetry": "B1u", "allowed_in": "infrared", "gruneisen_parameter": 1.21, "slope_cm-1_per_GPa": 2.4, "kinetic_energy_and_motion": "O 77%"}, {"frequency_cm-1": 331, "symmetry": "B2g", "allowed_in": "Raman", "gruneisen_parameter": 1.82, "slope_cm-1_per_GPa": 3.6, "kinetic_energy_and_motion": "O 90%"}, {"frequency_cm-1": 342, "symmetry": "B3u", "allowed_in": "infrared", "gruneisen_parameter": 1.75, "slope_cm-1_per_GPa": 3.6, "kinetic_energy_and_motion": "O 78%, Ni 18%"}, {"frequency_cm-1": 342, "symmetry": "B1u", "allowed_in": "infrared", "gruneisen_parameter": 0.94, "slope_cm-1_per_GPa": 1.9, "kinetic_energy_and_motion": "O 48%, Ni 34%, Nb 18%"}, {"frequency_cm-1": 343, "symmetry": "Au", "allowed_in": "neither Raman nor infrared", "gruneisen_parameter": 0.52, "slope_cm-1_per_GPa": 1.1, "kinetic_energy_and_motion": "O 89%"}, {"frequency_cm-1": 344, "symmetry": "B1g", "allowed_in": "Raman", "gruneisen_parameter": 1.2, "slope_cm-1_per_GPa": 2.5, "kinetic_energy_and_motion": "O 73%, Ni 16%"}, {"frequency_cm-1": 345, "symmetry": "B2u", "allowed_in": "infrared", "gruneisen_parameter": 0.49, "slope_cm-1_per_GPa": 1.0, "kinetic_energy_and_motion": "O 69%, Nb 30%"}, {"frequency_cm-1": 350, "symmetry": "B3g", "allowed_in": "Raman", "gruneisen_parameter": 0.84, "slope_cm-1_per_GPa": 1.8, "kinetic_energy_and_motion": "O 73%, Nb 25%"}, {"frequency_cm-1": 351, "symmetry": "Ag", "allowed_in": "Raman", "gruneisen_parameter": 0.76, "slope_cm-1_per_GPa": 1.6, "kinetic_energy_and_motion": "O 95%"}, {"frequency_cm-1": 379, "symmetry": "B3g", "allowed_in": "Raman", "gruneisen_parameter": 1.94, "slope_cm-1_per_GPa": 4.4, "kinetic_energy_and_motion": "O 93%"}, {"frequency_cm-1": 388, "symmetry": "B3u", "allowed_in": "infrared", "gruneisen_parameter": 0.27, "slope_cm-1_per_GPa": 0.6, "kinetic_energy_and_motion": "O 95%"}, {"frequency_cm-1": 400, "symmetry": "B2g", "allowed_in": "Raman", "gruneisen_parameter": 0.38, "slope_cm-1_per_GPa": 0.9, "kinetic_energy_and_motion": "O 99%"}, {"frequency_cm-1": 400, "symmetry": "B1g", "allowed_in": "Raman", "gruneisen_parameter": 1.59, "slope_cm-1_per_GPa": 3.8, "kinetic_energy_and_motion": "O 93%"}, {"frequency_cm-1": 406, "symmetry": "Ag", "allowed_in": "Raman", "gruneisen_parameter": 1.04, "slope_cm-1_per_GPa": 2.5, "kinetic_energy_and_motion": "O 85%, Nb 15%"}, {"frequency_cm-1": 410, "symmetry": "B1u", "allowed_in": "infrared", "gruneisen_parameter": 1.14, "slope_cm-1_per_GPa": 2.8, "kinetic_energy_and_motion": "O 85%"}, {"frequency_cm-1": 414, "symmetry": "Au", "allowed_in": "neither Raman nor infrared", "gruneisen_parameter": 1.78, "slope_cm-1_per_GPa": 4.4, "kinetic_energy_and_motion": "O 95%"}, {"frequency_cm-1": 419, "symmetry": "B3g", "allowed_in": "Raman", "gruneisen_parameter": 1.45, "slope_cm-1_per_GPa": 3.7, "kinetic_energy_and_motion": "O 80%, Nb 20%; stretches Nb–O"}, {"frequency_cm-1": 420, "symmetry": "B2u", "allowed_in": "infrared", "gruneisen_parameter": 1.15, "slope_cm-1_per_GPa": 2.9, "kinetic_energy_and_motion": "O 98%"}, {"frequency_cm-1": 440, "symmetry": "B2u", "allowed_in": "infrared", "gruneisen_parameter": 1.4, "slope_cm-1_per_GPa": 3.7, "kinetic_energy_and_motion": "O 80%, Nb 20%; stretches Nb–O"}, {"frequency_cm-1": 441, "symmetry": "B1g", "allowed_in": "Raman", "gruneisen_parameter": 1.31, "slope_cm-1_per_GPa": 3.5, "kinetic_energy_and_motion": "O 100%"}, {"frequency_cm-1": 450, "symmetry": "Au", "allowed_in": "neither Raman nor infrared", "gruneisen_parameter": 1.27, "slope_cm-1_per_GPa": 3.4, "kinetic_energy_and_motion": "O 99%"}, {"frequency_cm-1": 455, "symmetry": "B3g", "allowed_in": "Raman", "gruneisen_parameter": 0.85, "slope_cm-1_per_GPa": 2.3, "kinetic_energy_and_motion": "O 92%"}, {"frequency_cm-1": 455, "symmetry": "B2u", "allowed_in": "infrared", "gruneisen_parameter": 1.08, "slope_cm-1_per_GPa": 3.0, "kinetic_energy_and_motion": "O 97%"}, {"frequency_cm-1": 455, "symmetry": "B3u", "allowed_in": "infrared", "gruneisen_parameter": 1.77, "slope_cm-1_per_GPa": 4.9, "kinetic_energy_and_motion": "O 94%; stretches Nb–O"}, {"frequency_cm-1": 459, "symmetry": "B2g", "allowed_in": "Raman", "gruneisen_parameter": 1.48, "slope_cm-1_per_GPa": 4.1, "kinetic_energy_and_motion": "O 93%; stretches Nb–O"}, {"frequency_cm-1": 476, "symmetry": "Ag", "allowed_in": "Raman", "gruneisen_parameter": 1.8, "slope_cm-1_per_GPa": 5.2, "kinetic_energy_and_motion": "O 98%; stretches Nb–O"}, {"frequency_cm-1": 482, "symmetry": "B1u", "allowed_in": "infrared", "gruneisen_parameter": 1.83, "slope_cm-1_per_GPa": 5.3, "kinetic_energy_and_motion": "O 97%; stretches Nb–O"}, {"frequency_cm-1": 483, "symmetry": "B3u", "allowed_in": "infrared", "gruneisen_parameter": 1.25, "slope_cm-1_per_GPa": 3.6, "kinetic_energy_and_motion": "O 94%; stretches Nb–O"}, {"frequency_cm-1": 488, "symmetry": "B2g", "allowed_in": "Raman", "gruneisen_parameter": 1.23, "slope_cm-1_per_GPa": 3.6, "kinetic_energy_and_motion": "O 96%; stretches Nb–O"}, {"frequency_cm-1": 497, "symmetry": "B1g", "allowed_in": "Raman", "gruneisen_parameter": 1.94, "slope_cm-1_per_GPa": 5.8, "kinetic_energy_and_motion": "O 92%; stretches Nb–O"}, {"frequency_cm-1": 518, "symmetry": "B1u", "allowed_in": "infrared", "gruneisen_parameter": 1.2, "slope_cm-1_per_GPa": 3.7, "kinetic_energy_and_motion": "O 96%; stretches Nb–O"}, {"frequency_cm-1": 520, "symmetry": "Ag", "allowed_in": "Raman", "gruneisen_parameter": 1.22, "slope_cm-1_per_GPa": 3.8, "kinetic_energy_and_motion": "O 96%; stretches Nb–O"}, {"frequency_cm-1": 534, "symmetry": "Au", "allowed_in": "neither Raman nor infrared", "gruneisen_parameter": 1.59, "slope_cm-1_per_GPa": 5.1, "kinetic_energy_and_motion": "O 94%; stretches Nb–O"}, {"frequency_cm-1": 559, "symmetry": "B1g", "allowed_in": "Raman", "gruneisen_parameter": 1.41, "slope_cm-1_per_GPa": 4.7, "kinetic_energy_and_motion": "O 94%; stretches Nb–O"}, {"frequency_cm-1": 563, "symmetry": "Au", "allowed_in": "neither Raman nor infrared", "gruneisen_parameter": 1.43, "slope_cm-1_per_GPa": 4.8, "kinetic_energy_and_motion": "O 94%; stretches Nb–O"}, {"frequency_cm-1": 572, "symmetry": "B3u", "allowed_in": "infrared", "gruneisen_parameter": 0.85, "slope_cm-1_per_GPa": 2.9, "kinetic_energy_and_motion": "O 83%, Nb 16%; stretches Nb–O"}, {"frequency_cm-1": 599, "symmetry": "B3g", "allowed_in": "Raman", "gruneisen_parameter": 1.44, "slope_cm-1_per_GPa": 5.2, "kinetic_energy_and_motion": "O 97%; stretches Nb–O"}, {"frequency_cm-1": 619, "symmetry": "B1u", "allowed_in": "infrared", "gruneisen_parameter": 1.0, "slope_cm-1_per_GPa": 3.7, "kinetic_energy_and_motion": "O 86%; stretches Nb–O"}, {"frequency_cm-1": 622, "symmetry": "B2u", "allowed_in": "infrared", "gruneisen_parameter": 1.41, "slope_cm-1_per_GPa": 5.3, "kinetic_energy_and_motion": "O 97%; stretches Nb–O"}, {"frequency_cm-1": 631, "symmetry": "B2g", "allowed_in": "Raman", "gruneisen_parameter": 0.95, "slope_cm-1_per_GPa": 3.6, "kinetic_energy_and_motion": "O 87%; stretches Nb–O"}, {"frequency_cm-1": 644, "symmetry": "Ag", "allowed_in": "Raman", "gruneisen_parameter": 0.96, "slope_cm-1_per_GPa": 3.7, "kinetic_energy_and_motion": "O 86%; stretches Nb–O"}, {"frequency_cm-1": 669, "symmetry": "B3u", "allowed_in": "infrared", "gruneisen_parameter": 1.02, "slope_cm-1_per_GPa": 4.1, "kinetic_energy_and_motion": "O 85%; stretches Nb–O"}, {"frequency_cm-1": 672, "symmetry": "Au", "allowed_in": "neither Raman nor infrared", "gruneisen_parameter": 1.0, "slope_cm-1_per_GPa": 4.1, "kinetic_energy_and_motion": "O 88%; stretches Nb–O"}, {"frequency_cm-1": 673, "symmetry": "B1g", "allowed_in": "Raman", "gruneisen_parameter": 0.89, "slope_cm-1_per_GPa": 3.6, "kinetic_energy_and_motion": "O 90%; stretches Nb–O"}, {"frequency_cm-1": 698, "symmetry": "B2u", "allowed_in": "infrared", "gruneisen_parameter": 0.86, "slope_cm-1_per_GPa": 3.6, "kinetic_energy_and_motion": "O 84%, Nb 16%; stretches Nb–O"}, {"frequency_cm-1": 704, "symmetry": "B3g", "allowed_in": "Raman", "gruneisen_parameter": 0.79, "slope_cm-1_per_GPa": 3.3, "kinetic_energy_and_motion": "O 87%; stretches Nb–O"}, {"frequency_cm-1": 797, "symmetry": "Au", "allowed_in": "neither Raman nor infrared", "gruneisen_parameter": 0.73, "slope_cm-1_per_GPa": 3.5, "kinetic_energy_and_motion": "O 96%; stretches Nb–O"}, {"frequency_cm-1": 806, "symmetry": "B2u", "allowed_in": "infrared", "gruneisen_parameter": 0.69, "slope_cm-1_per_GPa": 3.3, "kinetic_energy_and_motion": "O 97%; stretches Nb–O"}, {"frequency_cm-1": 816, "symmetry": "B1g", "allowed_in": "Raman", "gruneisen_parameter": 0.8, "slope_cm-1_per_GPa": 4.0, "kinetic_energy_and_motion": "O 95%; stretches Nb–O"}, {"frequency_cm-1": 820, "symmetry": "B2g", "allowed_in": "Raman", "gruneisen_parameter": 0.73, "slope_cm-1_per_GPa": 3.6, "kinetic_energy_and_motion": "O 91%; stretches Nb–O"}, {"frequency_cm-1": 824, "symmetry": "B3g", "allowed_in": "Raman", "gruneisen_parameter": 0.78, "slope_cm-1_per_GPa": 3.9, "kinetic_energy_and_motion": "O 96%; stretches Nb–O"}, {"frequency_cm-1": 826, "symmetry": "B3u", "allowed_in": "infrared", "gruneisen_parameter": 0.67, "slope_cm-1_per_GPa": 3.4, "kinetic_energy_and_motion": "O 95%; stretches Nb–O"}, {"frequency_cm-1": 848, "symmetry": "B1u", "allowed_in": "infrared", "gruneisen_parameter": 0.6, "slope_cm-1_per_GPa": 3.1, "kinetic_energy_and_motion": "O 86%; stretches Nb–O"}, {"frequency_cm-1": 876, "symmetry": "Ag", "allowed_in": "Raman", "gruneisen_parameter": 0.63, "slope_cm-1_per_GPa": 3.3, "kinetic_energy_and_motion": "O 88%; stretches Nb–O"}, {"frequency_cm-1": 878, "symmetry": "B2g", "allowed_in": "Raman", "gruneisen_parameter": 0.63, "slope_cm-1_per_GPa": 3.3, "kinetic_energy_and_motion": "O 87%; stretches Nb–O"}], "bulk_modulus_GPa": 166, "percent_change_of_axes_for_1_percent_of_volume": {"a": 0.32, "b": 0.41, "c": 0.28}}, "structure": {"cell": {"a": 14.085, "b": 5.701, "c": 5.021}, "sites": [["Ni", "4c", 0, 0.1546, 0.25], ["Nb", "8d", 0.1589, 0.3173, 0.7456], ["O", "8d", 0.0787, 0.1155, 0.9109], ["O", "8d", 0.0945, 0.3929, 0.4214], ["O", "8d", 0.2442, 0.3763, 0.0751]], "relaxed_in": "r²SCAN+U (U = 2.4 eV on Ni)", "starting_structure": "a measured one from the Crystallography Open Database"}, "measured": ["The measured highest Raman-active phonon that isn't an LO mode is 882 cm⁻¹, at room temperature, by Raman spectroscopy, on a powder (Peña et al., arXiv:2008.10629, 2020).", "A measured frequency includes anharmonicity, which a harmonic one leaves out, and a mode that the measurement doesn't see can lie higher."], "ground_state": {"method": "r²SCAN+U", "program": "dft", "energy_above_hull_meV_per_atom": 0, "magnetic_order": "ferromagnetic", "kind_of_order_is_decided_in_this_method": false}, "notes_on_the_results": {"notes": ["A separate calculation of its harmonic spectrum, by frozen waves, found no imaginary mode at its own wavevectors.", "The remaining notes are on the crystal's structure and ground state.", "The magnetic order is undecided, since the lowest states are too close to rank with confidence.", "The gap depends on the order: in r²SCAN+U and on the same k-points, another state, with opposed spins and no net moment, has a gap that is 0.15 eV wider."]}, "run_times": {"this_property": ["r²SCAN+U relaxation in a fixed cell, 6 runs (36 atoms, 100 k-points, spin-polarised): from 54 s (3 steps) to 1.9 min (6 steps) on 16 vCPUs (AMD EPYC), summing to 8.8 min.", "r²SCAN+U finite-difference Γ-point phonons with their ground state, 3 runs (36 atoms, 24 k-points, spin-polarised): 20 to 22 min each on 16 vCPUs (AMD EPYC), summing to 63 min.", "Together these used 19 vCPU-hours."]}}